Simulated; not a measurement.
{"formula": "C10H9Cl2HgN3", "space_group": "P-1", "property": "Bader charges", "method": {"name": "r²SCAN+rVV10, with Bader's analysis of the density", "program": "our DFT code", "known_error": "In our tests on over 100 crystals, our DFT code's and VASP's mean charges of an element differed by 0.01 e in the median, and by about 0.3 e at most, in perchlorates, where our DFT code's match a calculation with all the electrons."}, "notes": ["Sites are numbered by element in the order of the structure's list, and are given only where an element's atoms differ by 0.05 e or more.", "A Bader charge is not an oxidation state: in a salt it's usually smaller, and in an alloy it also counts how the atoms share the space.", "Our own script averages the atoms' charges, and gives any maximum of the density on a bond between two like atoms of a non-metal or metalloid to those atoms.", "The values leave out spin–orbit coupling.", "The remaining notes are on the crystal's structure and ground state.", "In a crystal of molecules, the gap in r²SCAN+rVV10 was typically 35 to 45% narrower than by G₀W₀ in our tests."], "caution": "The crystal's structure or ground state is in some doubt; see the notes after the results.", "values": {"mean_charges_e": {"Hg": 0.94, "C": 0.3, "N": -1.32, "H": 0.13, "Cl": -0.6}, "charges_of_unlike_sites_e": {"C1": -0.01, "C2": 0.0, "C3": -0.01, "C4": 0.5, "C5": 1.04, "C6": 1.04, "C7": -0.02, "C8": 0.48, "C9": -0.03, "C10": -0.01, "H1": 0.07, "H2": 0.09, "H3": 0.1, "H4": 0.08, "H5": 0.46, "H6": 0.1, "H7": 0.11, "H8": 0.1, "H9": 0.1}, "mean_basin_volumes_Å3": {"Hg": 21.1, "C": 10.1, "N": 12.8, "H": 5.8, "Cl": 31.7}}, "structure": {"cell": {"a": 8.195, "b": 8.3, "c": 9.362, "alpha": 110.51, "beta": 106.98, "gamma": 94.04}, "sites": [["Hg", "2i", 0.2192, 0.1972, 0.0798], ["C", "2i", 0.1256, 0.8106, 0.3761], ["C", "2i", 0.1228, 0.6767, 0.4334], ["C", "2i", 0.1588, 0.7806, 0.2341], ["C", "2i", 0.1522, 0.5179, 0.3427], ["C", "2i", 0.1887, 0.6151, 0.1489], ["C", "2i", 0.2788, 0.4695, 0.9016], ["C", "2i", 0.3288, 0.5191, 0.789], ["C", "2i", 0.3378, 0.1933, 0.7908], ["C", "2i", 0.3828, 0.3996, 0.6764], ["C", "2i", 0.3866, 0.2316, 0.6758], ["N", "2i", 0.1829, 0.4857, 0.2025], ["N", "2i", 0.2242, 0.5954, 0.0094], ["N", "2i", 0.2842, 0.3086, 0.9018], ["H", "2i", 0.1044, 0.9388, 0.4427], ["H", "2i", 0.1013, 0.6966, 0.5466], ["H", "2i", 0.1668, 0.8839, 0.1896], ["H", "2i", 0.1515, 0.4087, 0.3806], ["H", "2i", 0.2134, 0.7034, 0.982], ["H", "2i", 0.3267, 0.6512, 0.7935], ["H", "2i", 0.341, 0.0654, 0.7967], ["H", "2i", 0.4241, 0.437, 0.5906], ["H", "2i", 0.4294, 0.1342, 0.5901], ["Cl", "2i", 0.091, 0.8869, 0.8542], ["Cl", "2i", 0.4458, 0.1653, 0.3008]], "relaxed_in": "r²SCAN+rVV10", "starting_structure": "a measured one from the Crystallography Open Database"}, "ground_state": {"method": "r²SCAN+rVV10", "program": "our DFT code", "energy_above_hull_meV_per_atom": 244, "magnetic_order": "none"}, "notes_on_the_results": {"notes": ["The remaining notes are on the crystal's structure and ground state.", "The crystal's relaxation moved far from the starting structure.", "Its volume ends 7% smaller than in the measured structure from which it began. The calculation leaves out thermal and zero-point expansion."]}, "run_times": {"this_property": ["Our DFT code, r²SCAN+rVV10 single point with Bader charges (50 atoms, 96 k-points): 21 s on 16 vCPUs (AMD EPYC)."]}}